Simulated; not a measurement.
{"material": "amorphous Si₅₈B₃₃Zn₉ oxide", "family": "silicate glasses and oxynitrides", "design": {"base": "Si", "second": "Zn", "second_percent": 9, "third": "B", "third_percent": 33, "fourth": null, "fourth_percent": 0, "nitrogen": 0}, "nominal_atomic_percent": {"B": 12.02, "O": 63.57, "Si": 21.13, "Zn": 3.28}, "method": "One cell of this glass, which learned potentials quenched from the melt and DFT then relaxed. One cell's values scatter about the glass's. Springs kept the hot anions from pairing. So fast a quench leaves more disorder than a real glass has, and the composition may really crystallise or unmix. VASP then calculated the cells in r²SCAN+rVV10 at one k-point, without spin. A cell counts as relaxed if no force is over 0.15 eV/Å. A learned potential proposes how the ions follow a strain or a field, and directions in which it slides are pinned. That can leave one cell's modulus a fifth too high. The moduli are Voigt's averages, an upper bound. Neighbours are counted within 1.32 times the cation's usual distance to its three nearest anions, and their means are over the cations. The mean bond length averages each kind of bond's median. The formation energy is from the elements' crystals and molecules, whose runs had their own cutoff and k-meshes, with no correction. The electrons' responses are plain r²SCAN's. The spectrum is of independent electrons on a finer mesh, with the empty bands raised by HSE06's shift. Tauc's line is fitted where α is 30,000 to 200,000 per cm, and no gap is given where it ends well below the cells' lowest transitions. The index is at 633 nm, from ε∞ in a finite field, with that spectrum's dispersion.", "check_against_measurements": {"summary": "Against measurements on dense films and bulk glasses of oxides and oxynitrides, this method's mean error, and its root-mean-square error in a change, were: density 1% low and 5% (45 cases); Young's modulus 18% low and 21% (29 cases); index 1% high and 3% (34 cases); dielectric constant κ 3% low and 37% (76 cases); Tauc gap 13% low and 23% (31 cases, and 1 with no value). Over amorphous materials of all sorts, they were 1% high and 2% for 50 bond lengths, and 1% high and 13% for 53 coordination numbers. No formation energy or thermal conductivity was compared.", "properties": {"density": {"bar": "met", "least_change_taken_as_resolved": "12%"}, "Young's modulus": {"bar": "missed, with an error in a change of 21% (23% among films), against a bar of 11% and 64% for predicting no change", "least_change_taken_as_resolved": "26%"}, "refractive index": {"bar": "missed, with an error in a change of 4.1% among films, against a bar of 3.5% and 19% for predicting no change", "least_change_taken_as_resolved": "7%"}, "dielectric constant κ": {"bar": "missed, with an error in a change of 37% (45% among films), against a bar of 15% and 90% for predicting no change", "least_change_taken_as_resolved": "57%"}, "Tauc gap": {"bar": "missed, with an error in a change of 23%, against a bar of 9% and 39% for predicting no change", "least_change_taken_as_resolved": "26%"}, "mean bond length": {"bar": "missed, with an error in a change of 2.7% among films, against a bar of 2% and 22% for predicting no change", "least_change_taken_as_resolved": "4%"}, "mean coordination number": {"bar": "missed, with an error in a change of 13% (15% among films), against a bar of 10% and 69% for predicting no change", "least_change_taken_as_resolved": "17%"}}}, "atoms_in_the_cell": {"B": 12, "O": 63, "Si": 21, "Zn": 3}, "density_g_per_cm3": 2.26, "youngs_modulus_gpa": 45.658, "mean_coordination": 3.583, "mean_bond_length_angstrom": 1.567, "formation_energy_ev_per_atom": -2.729, "static_dielectric_constant": 4.145, "refractive_index": 1.485, "tauc_gap_ev": 6.554, "bulk_modulus_gpa": 27.25, "shear_modulus_gpa": 18.701, "electronic_dielectric_constant": 2.179, "hse06_gap_between_levels_at_gamma_ev": 4.948, "failures": [], "structure_from_the_learned_potential": {"cubic_cell_side_angstrom": 11.231, "positions_angstrom": {"B": [[3.924, 10.062, 8.256], [6.842, 5.407, 2.26], [10.238, 3.916, 2.302], [4.872, 8.935, 1.438], [3.366, 5.294, 3.258], [8.147, 0.274, 6.705], [8.57, 4.697, 8.71], [1.629, 1.009, 8.435], [4.761, 4.023, 2.04], [5.91, 0.357, 2.614], [7.279, 8.922, 1.07], [5.044, 1.791, 0.691]], "O": [[5.121, 10.591, 8.628], [8.612, 0.768, 0.638], [7.533, 8.734, 4.396], [10.33, 9.446, 8.136], [5.156, 2.983, 1.237], [10.862, 7.949, 2.458], [7.398, 6.36, 3.059], [2.281, 8.206, 11.21], [1.409, 1.207, 3.215], [2.873, 6.254, 9.456], [2.956, 8.461, 4.838], [3.157, 3.682, 8.746], [5.82, 4.59, 5.811], [10.624, 6.97, 7.124], [7.015, 10.998, 3.102], [6.066, 0.806, 1.145], [2.206, 2.249, 0.97], [5.135, 2.01, 8.324], [10.254, 0.206, 9.949], [8.329, 11.035, 5.45], [7.204, 9.841, 0.038], [9.187, 0.472, 7.558], [4.516, 9.471, 0.246], [6.118, 8.407, 1.598], [9.534, 10.154, 3.379], [4.213, 1.351, 10.954], [3.015, 9.783, 9.247], [6.89, 0.558, 7.13], [3.703, 5.594, 7.064], [9.292, 6.519, 0.015], [3.25, 6.596, 2.901], [7.515, 4.961, 7.864], [9.508, 4.084, 3.436], [9.864, 4.703, 8.256], [5.316, 7.397, 4.383], [1.219, 8.802, 6.797], [1.178, 5.104, 7.748], [7.531, 6.464, 5.654], [3.806, 3.073, 6.262], [3.65, 9.822, 6.951], [9.75, 4.13, 1.057], [0.317, 3.491, 2.455], [6.899, 0.821, 9.837], [4.721, 0.608, 3.092], [2.328, 10.874, 0.326], [0.734, 7.737, 9.232], [1.703, 1.359, 9.75], [0.98, 5.943, 0.047], [8.309, 4.375, 10.009], [3.461, 4.293, 2.302], [4.048, 8.988, 2.543], [0.545, 0.43, 7.855], [11.064, 1.365, 1.023], [7.304, 5.027, 1.06], [3.427, 4.962, 4.566], [10.462, 10.06, 0.909], [8.309, 3.819, 5.657], [10.763, 4.713, 5.742], [1.928, 10.826, 5.157], [2.687, 1.272, 7.626], [10.356, 2.138, 5.146], [8.415, 8.61, 1.675], [5.667, 4.814, 2.688]], "Si": [[1.68, 6.968, 10.322], [3.719, 2.519, 7.77], [0.927, 2.101, 1.955], [6.022, 0.682, 8.475], [8.083, 10.21, 4.101], [2.4, 9.478, 5.962], [6.941, 7.23, 4.35], [2.7, 5.183, 8.277], [9.794, 3.624, 4.994], [7.33, 4.96, 6.25], [0.122, 8.218, 7.84], [3.015, 9.569, 10.866], [10.904, 5.368, 7.21], [8.699, 5.075, 0.203], [7.253, 0.204, 0.033], [4.228, 4.601, 5.895], [9.893, 9.139, 2.125], [2.58, 1.179, 11.084], [3.912, 7.838, 3.714], [10.369, 11.032, 8.405], [10.139, 0.282, 0.321]], "Zn": [[3.001, 0.235, 3.647], [0.48, 0.936, 4.96], [10.875, 6.763, 1.027]]}}, "structure_relaxed_by_dft": {"cubic_cell_side_angstrom": 11.222, "positions_angstrom": {"B": [[3.907, 10.06, 8.255], [6.835, 5.415, 2.249], [10.238, 3.928, 2.298], [4.878, 8.91, 1.418], [3.346, 5.288, 3.247], [8.137, 0.274, 6.709], [8.565, 4.681, 8.698], [1.627, 1.003, 8.433], [4.746, 4.019, 2.022], [5.913, 0.347, 2.621], [7.288, 8.892, 1.053], [5.041, 1.771, 0.696]], "O": [[5.1, 10.599, 8.632], [8.607, 0.756, 0.652], [7.525, 8.725, 4.397], [10.315, 9.442, 8.143], [5.154, 2.957, 1.259], [10.861, 7.919, 2.46], [7.402, 6.346, 3.069], [2.272, 8.19, 11.212], [1.423, 1.232, 3.222], [2.881, 6.257, 9.444], [2.954, 8.465, 4.828], [3.137, 3.678, 8.734], [5.812, 4.575, 5.789], [10.593, 6.968, 7.122], [7.021, 10.983, 3.105], [6.062, 0.781, 1.145], [2.209, 2.257, 0.965], [5.134, 2.027, 8.322], [10.26, 0.205, 9.957], [8.33, 11.02, 5.456], [7.209, 9.823, 0.029], [9.17, 0.48, 7.572], [4.508, 9.455, 0.232], [6.121, 8.36, 1.56], [9.539, 10.133, 3.39], [4.211, 1.336, 10.947], [2.994, 9.783, 9.246], [6.876, 0.556, 7.127], [3.706, 5.584, 7.054], [9.273, 6.548, 11.207], [3.229, 6.596, 2.9], [7.5, 4.941, 7.858], [9.498, 4.066, 3.43], [9.855, 4.688, 8.228], [5.308, 7.38, 4.374], [1.207, 8.789, 6.783], [1.176, 5.119, 7.73], [7.518, 6.457, 5.664], [3.793, 3.063, 6.251], [3.639, 9.814, 6.948], [9.763, 4.176, 1.054], [0.333, 3.517, 2.452], [6.897, 0.824, 9.833], [4.722, 0.608, 3.091], [2.315, 10.865, 0.337], [0.741, 7.73, 9.217], [1.698, 1.36, 9.747], [0.973, 5.913, 0.025], [8.319, 4.366, 10.0], [3.444, 4.285, 2.29], [4.07, 8.978, 2.533], [0.54, 0.432, 7.846], [11.049, 1.382, 1.046], [7.307, 5.039, 1.049], [3.417, 4.949, 4.554], [10.476, 10.057, 0.93], [8.298, 3.812, 5.65], [10.75, 4.72, 5.72], [1.923, 10.83, 5.162], [2.696, 1.257, 7.631], [10.352, 2.136, 5.157], [8.421, 8.606, 1.679], [5.643, 4.84, 2.654]], "Si": [[1.678, 6.957, 10.31], [3.713, 2.516, 7.764], [0.938, 2.121, 1.958], [6.011, 0.69, 8.474], [8.085, 10.2, 4.106], [2.39, 9.473, 5.959], [6.935, 7.222, 4.354], [2.698, 5.184, 8.267], [9.783, 3.619, 4.99], [7.315, 4.948, 6.245], [0.112, 8.216, 7.832], [2.998, 9.558, 10.864], [10.892, 5.37, 7.191], [8.697, 5.096, 0.189], [7.25, 0.194, 0.035], [4.219, 4.59, 5.879], [9.901, 9.123, 2.134], [2.577, 1.177, 11.076], [3.907, 7.835, 3.705], [10.357, 11.03, 8.408], [10.141, 0.286, 0.338]], "Zn": [[3.011, 0.26, 3.668], [0.489, 0.94, 4.957], [10.865, 6.744, 1.012]]}}, "run_times": ["melt and quench on the learned potential PET-MAD-S 1.6 (with VASP's single points, to correct its pressure), 6 runs (99 to 101 atoms): 3,593 to 8,481 s each on 4 vCPUs (AMD EPYC, Intel Xeon).", "r²SCAN+rVV10 relaxation in VASP, 6 runs (99 to 101 atoms): 670 to 1,212 s each on 16 vCPUs (AMD EPYC, Intel Xeon).", "r²SCAN response to a field in VASP, 4 runs (99 to 101 atoms): 991 to 2,190 s each on 16 vCPUs (AMD EPYC, Intel Xeon).", "r²SCAN+rVV10 force constants in VASP, 4 runs (99 to 101 atoms): 915 to 1,296 s each on 16 vCPUs (Intel Xeon).", "r²SCAN+rVV10 elastic constants in VASP, 5 runs (99 to 101 atoms): 2,158 to 2,965 s each on 16 vCPUs (AMD EPYC, Intel Xeon).", "HSE06 levels in VASP, 4 runs (99 to 101 atoms): 145 to 199 s each on 16 vCPUs (AMD EPYC, Intel Xeon).", "r²SCAN optical spectrum in VASP, 4 runs (99 to 101 atoms): 432 to 825 s each on 16 vCPUs (AMD EPYC, Intel Xeon).", "r²SCAN response to a field in VASP (again, by damped steps, as the Born charges had missed their sum rule), 3 runs (99 to 101 atoms): 1,603 to 3,248 s each on 16 vCPUs (AMD EPYC, Intel Xeon).", "r²SCAN+rVV10 elastic constants in VASP, with no result: 2,060 s on 16 vCPUs (Intel Xeon)."]}